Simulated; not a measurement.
{"reaction": "GeMe3(NEt2) → GeMe2(NEt2) + Me", "what": "Loss of Me from (diethylamino)trimethylgermane as a radical, in the gas", "ligands": {"Me": "methyl", "NEt2": "diethylamido"}, "about": "Each species is calculated as one uncharged molecule in vacuum, in its lowest form found, whatever its form in a real solid, liquid or vapour. Molecules are chosen to fill series, and some have never been made.", "series": ["Loss of Me from MMe3(NEt2) as a radical, in the gas", "Loss of X from Ge(NEt2)X3 as a radical, in the gas", "Loss of Me from GeMe3Z as a radical, in the gas"], "method": {"program": "The DFT code, in Gaussian basis sets, with all electrons and scalar relativity (X2C).", "structures": "Shapes, conformers and spins were searched with the learned potential OrbMol-v2. The lowest few of each spin were then relaxed in PBE0-D3(BJ), which also gave the harmonic vibrations. That used x2c-TZVPPall on C and H, and the energies' basis on other atoms.", "energies": "Single points on those structures, each with a search for lower electronic states, in x2c-TZVPPall (quadruple zeta from K on) with added diffuse functions, and with no counterpoise correction. Open shells are unrestricted, and so is a singlet where that lowers it. Each species has the spin that is lowest in ωB97M-V, which is the main method. ωB97M(2) is a double hybrid.", "CCSD(T)": "On restricted Hartree–Fock orbitals, in x2c-TZVPPall, plus MP2's change on going to x2c-QZVPPall with added diffuse functions. Hf to Hg instead have cc-pwCVTZ-PP and cc-pwCVQZ-PP, with core potentials. The valence is correlated, with any shells just under it, and the rest is frozen. It isn't extrapolated to a complete basis.", "thermal_terms": "An ideal gas at 1 bar, of rigid rotors with PBE0-D3(BJ)'s unscaled harmonic vibrations. The entropy of modes under about 100 cm⁻¹ is damped by Grimme's formula. Only one conformer counts, so entropies and free energies of floppy molecules are rough. All the methods share these terms, and the spin–orbit shift.", "charges_and_bond_orders": "Intrinsic charges and spin populations come from the DFT code's own form of intrinsic atomic orbitals, and bond orders are Wiberg–Mayer indices in similar orbitals.", "spin_orbit_coupling": "Only degenerate radicals' first-order lowering is counted, from their PBE0 orbitals, or for a free atom from the DFT code's built-in PBE atom."}, "check_against_measurements": "On 36 measured main-group bond enthalpies (nearly all to H, halogens or alkyls, and none of them to Ga or In), ωB97M-V is off by a mean of 10 kJ/mol (3.1%), and passes the marks that were set beforehand. Its changes between like molecules are 18% off, and 40 of the 40 clear ones have the right sign. The other methods' mean errors are PBE0-D3(BJ) 4.7% on 39, r²SCAN-D4 5.4% on 39, ωB97M(2) 3.3%, CCSD(T) 3.3% on 38. Cases that the two ωB97M functionals were probably fitted to don't count for those.", "check_of_the_search": "Of 139 random reactions that were searched again, with 2.5 times the effort and other random starts, 0 of 263 species and 2 of 32 saddles came out over 4 kJ/mol lower. The largest fall in a barrier was 41 kJ/mol (13%). The reaction enthalpies moved by a mean of 0.1 kJ/mol (0.04%). That leaves out 1 whose repeat hadn't ended.", "products_less_reactants": {"enthalpy_at_298_K_kJ_per_mol": {"ωB97M-V": 322.1, "PBE0-D3(BJ)": 310.6, "r²SCAN-D4": 289.9, "ωB97M(2)": 327.7, "CCSD(T)": 324.0}, "agreement": "The 5 values agree on its sign. They span 38 kJ/mol, or 12% of ωB97M-V's.", "its_parts_kJ_per_mol": {"ωB97M-V electronic energy": 336.8, "spin–orbit shift": 0.0, "PBE0-D3(BJ) zero-point energy": -19.5, "heating to 298 K": 4.8}, "PBE0-D3(BJ)_entropy_at_298_K_J_per_mol_K": 163, "ωB97M-V_Gibbs_energy_at_1_bar_kJ_per_mol": {"298 K": 274, "500 K": 240, "700 K": 207}, "D3(BJ)_dispersion's_part_of_PBE0's_value_kJ_per_mol": 10.1}, "the_broken_bond_in_PBE0-D3(BJ)": {"ligand": "Me", "distances_Å": {"Ge–C": 1.957}, "bond_order": 0.87, "relaxed_force_constant_N_per_m": 246, "ligand's_intrinsic_charge_e": -0.27, "ligand's_Bader_charge_e": -0.41, "electronic_energy_to_part_the_unrelaxed_fragments_kJ_per_mol": 361, "their_relaxation_afterwards_kJ_per_mol": {"the rest": -2, "the ligand": -34}}, "ceilings_on_the_rate": {"method": "A rough ceiling, as no path was searched: the equilibrium constant, times the rate at which the two products would rejoin if every collision of hard spheres 5 Å across did so, and at most kT/h. A barrier to rejoining, a change of spin or the need to line up makes the real rate lower, perhaps by powers of ten. It's the forward rate alone, in the high-pressure limit, so a small molecule at a reactor's pressure can be far slower, and a surface far faster. The rates aren't checked against measurements, and an error of 10 kJ/mol changes one 8-fold at 300 °C. The methods share their entropies, whose error can be tenfold too, and isn't in the spread.", "200 °C": {"log10_of_the_rate_per_s": {"ωB97M-V": -17.0, "PBE0-D3(BJ)": -15.7, "r²SCAN-D4": -13.4, "ωB97M(2)": -17.6, "CCSD(T)": -17.2}, "spread_across_methods_in_powers_of_ten": 4.2, "in_ωB97M-V": {"set_by": "the products' parting", "ΔH_kJ_per_mol": 322, "log10_of_the_prefactor_of_exp(−ΔH/RT)_per_s": 18.6}}, "300 °C": {"log10_of_the_rate_per_s": {"ωB97M-V": -10.8, "PBE0-D3(BJ)": -9.8, "r²SCAN-D4": -7.9, "ωB97M(2)": -11.3, "CCSD(T)": -11.0}, "spread_across_methods_in_powers_of_ten": 3.4, "in_ωB97M-V": {"set_by": "the products' parting", "ΔH_kJ_per_mol": 322, "log10_of_the_prefactor_of_exp(−ΔH/RT)_per_s": 18.5}}, "400 °C": {"log10_of_the_rate_per_s": {"ωB97M-V": -6.5, "PBE0-D3(BJ)": -5.6, "r²SCAN-D4": -4.0, "ωB97M(2)": -6.9, "CCSD(T)": -6.6}, "spread_across_methods_in_powers_of_ten": 2.9, "in_ωB97M-V": {"set_by": "the products' parting", "ΔH_kJ_per_mol": 321, "log10_of_the_prefactor_of_exp(−ΔH/RT)_per_s": 18.4}}}, "species": [{"species": "GeMe3(NEt2)", "name": "(diethylamino)trimethylgermane", "formula": "C7H19GeN", "spin": "singlet", "starts_relaxed": {"by the learned potential": 36, "by DFT, until clearly higher": 3}, "in_PBE0-D3(BJ)": {"bonds_to_the_centre": [{"ligand": "Me", "count": 2, "distances_Å": {"Ge–C": 1.947}, "bond_order": 0.9, "relaxed_force_constant_N_per_m": 259, "ligand's_intrinsic_charge_e": -0.25}, {"ligand": "Me", "count": 1, "distances_Å": {"Ge–C": 1.957}, "bond_order": 0.87, "relaxed_force_constant_N_per_m": 246, "ligand's_intrinsic_charge_e": -0.27}, {"ligand": "NEt2", "count": 1, "distances_Å": {"Ge–N": 1.843}, "bond_order": 0.84, "relaxed_force_constant_N_per_m": 310, "ligand's_intrinsic_charge_e": -0.33}], "angles_degrees": {"C–Ge–C": [109, 110, 111], "C–Ge–N": [107, 112]}, "centre's_charge_e": {"intrinsic": 1.1, "Bader": 1.76}, "dipole_moment_D": 0.45, "highest_filled_level_eV": -5.72, "orbital_gap_eV": 5.45, "zero_point_energy_kJ_per_mol": 652.9, "entropy_at_298_K_J_per_mol_K": 504, "strongest_harmonic_infrared_bands_[cm⁻¹,km/mol]": [[835, 147], [1227, 101], [1401, 68], [3044, 76], [3117, 108]], "atoms_Å": "Ge 0.000 0.000 0.000; C -0.889 -1.730 0.089; H -0.994 -2.051 1.126; H -1.879 -1.665 -0.363; H -0.315 -2.488 -0.446; C -1.073 1.388 0.840; H -1.259 1.123 1.882; H -2.032 1.489 0.332; H -0.561 2.350 0.818; C 1.747 -0.137 0.871; H 2.250 0.831 0.884; H 2.381 -0.847 0.339; H 1.633 -0.484 1.900; C 1.447 2.578 -1.853; C 0.172 1.816 -2.196; N 0.151 0.429 -1.786; C 0.895 -0.472 -2.641; C 0.114 -0.899 -3.875; H 1.415 3.596 -2.251; H 2.329 2.086 -2.267; H 1.581 2.646 -0.771; H -0.683 2.330 -1.746; H 0.004 1.865 -3.278; H 1.163 -1.369 -2.072; H 1.854 -0.030 -2.952; H -0.178 -0.036 -4.476; H 0.711 -1.560 -4.508; H -0.797 -1.425 -3.582"}}, {"species": "GeMe2(NEt2)", "name": "(diethylamido)dimethylgermanium", "formula": "C6H16GeN", "spin": "doublet", "⟨S²⟩_in_ωB97M-V": 0.754, "starts_relaxed": {"by the learned potential": 32, "by DFT, until clearly higher": 3}, "in_PBE0-D3(BJ)": {"bonds_to_the_centre": [{"ligand": "Me", "count": 2, "distances_Å": {"Ge–C": 1.97}, "bond_order": 0.93, "relaxed_force_constant_N_per_m": 224, "ligand's_intrinsic_charge_e": -0.23}, {"ligand": "NEt2", "count": 1, "distances_Å": {"Ge–N": 1.847}, "bond_order": 1.0, "relaxed_force_constant_N_per_m": 306, "ligand's_intrinsic_charge_e": -0.23}], "angles_degrees": {"C–Ge–C": [109], "C–Ge–N": [106]}, "centre's_charge_e": {"intrinsic": 0.7, "Bader": 1.22}, "centre's_intrinsic_spin_population": 0.65, "dipole_moment_D": 0.75, "highest_filled_level_eV": -4.77, "orbital_gap_eV": 2.9, "zero_point_energy_kJ_per_mol": 555.2, "entropy_at_298_K_J_per_mol_K": 472, "strongest_harmonic_infrared_bands_[cm⁻¹,km/mol]": [[1047, 48], [1221, 61], [3001, 55], [3046, 78], [3121, 90]], "atoms_Å": "Ge 0.000 0.000 0.000; C 1.453 -1.281 -0.356; H 1.715 -1.843 0.539; H 2.333 -0.739 -0.710; H 1.133 -1.985 -1.125; C -0.315 1.093 -1.605; H 0.587 1.658 -1.850; H -1.144 1.784 -1.460; H -0.558 0.434 -2.439; C 2.711 1.089 2.645; C 1.270 0.633 2.478; N 0.660 1.162 1.275; C 0.103 2.490 1.407; C -1.264 2.544 2.078; H 3.318 0.743 1.807; H 2.781 2.178 2.683; H 3.139 0.694 3.570; H 0.689 0.915 3.366; H 1.244 -0.460 2.443; H 0.036 2.944 0.415; H 0.810 3.110 1.971; H -1.237 2.098 3.074; H -1.607 3.576 2.182; H -2.001 1.996 1.487"}}, {"species": "Me", "name": "methyl radical", "formula": "CH3", "smiles": "[CH3]", "spin": "doublet", "⟨S²⟩_in_ωB97M-V": 0.753}], "run_times": ["search over shapes, conformers and spins, with the learned potential OrbMol-v2, 3 runs (4 to 28 atoms): 14 to 502 s each on 4 vCPUs (AMD EPYC).", "PBE0-D3(BJ) relaxations and vibrations, in the DFT code (28 atoms): 289 s on 16 vCPUs (AMD EPYC).", "single points in four functionals, with PBE0's charges and bond orders, in the DFT code (28 atoms): 120 s on 16 vCPUs (AMD EPYC).", "PBE0-D3(BJ) relaxations and vibrations, in the DFT code (24 atoms): 582 s on 8 vCPUs (AMD EPYC).", "single points in four functionals, with PBE0's charges and bond orders, in the DFT code (24 atoms): 183 s on 8 vCPUs (AMD EPYC).", "PBE0-D3(BJ) relaxations and vibrations, in the DFT code (4 atoms): 14 s on 4 vCPUs (Intel Xeon).", "single points in four functionals, with PBE0's charges and bond orders, in the DFT code (4 atoms): 15 s on 4 vCPUs (AMD EPYC).", "CCSD(T) in a triple-zeta basis, and MP2 in a quadruple-zeta one, in the DFT code, 2 runs (24 to 28 atoms): 35 to 51 s each on one H200.", "CCSD(T) in a triple-zeta basis, and MP2 in a quadruple-zeta one, in the DFT code (4 atoms): 4 s on 4 vCPUs (AMD EPYC).", "PBE0-D3(BJ) single points of the two unrelaxed fragments, in the DFT code (24 atoms): 10 s on 8 vCPUs (AMD EPYC)."]}